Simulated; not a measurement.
{"fragment": "CH3N(C)CHCHO", "formula": "C4H5NO", "face": "Co(0001)", "about": "Part of a network of reactions for the thermal atomic layer deposition of Co on itself. The slab was cut from the crystal at rev-vdW-DF2's lattice (a = 2.478, c = 4.003 Å), and is 6.0 Å thick, with its lowest 50% of atoms held. It's a magnet in rev-vdW-DF2, with up to 1.7 μB on an atom, and the learned potentials that proposed its structures take no spin. In rev-vdW-DF2's tests of this slab with Cl, CO and an adatom, a finer k-mesh than the energies' moved an energy of adsorption by up to 0.02 eV (1.2%), a wider cell (where the site was the same) by 0.01 eV (0.7%), and more held layers by 0.02 eV (0.9%), where the percentages are of those energies' mean size. r²SCAN+rVV10 makes the clean slab a stronger magnet than rev-vdW-DF2 does (1.80 μB an atom against 1.67), and can stand apart on it: counted from CH₄ and H₂, it puts a C atom 0.67 eV higher, against at most 0.13 on the pure metals without spin.", "method": "Plane-wave PAW DFT. rev-vdW-DF2 made the structures and vibrations, from starts that learned potentials proposed, and r²SCAN+rVV10, optB88-vdW and RPBE are single points on those structures. optB88-vdW is close kin to rev-vdW-DF2, so their agreement shows little, and RPBE has no dispersion, so it binds large fragments too weakly. A star marks what is adsorbed. Each fragment is alone in its cell on a clean face, where a film that grows is crowded and rough. Energies are electronic, with no zero-point energy unless they say so. The slab is Co64, with its lowest 32 atoms held, in a cell of 0.85 nm² by 22.5 Å, with a dipole correction. Its k-mesh is 2×2 shifted for structures and 3×3 shifted for energies, which are extrapolated from a Gaussian smearing of 0.2 eV. Each energy had a search for lower electronic states. rev-vdW-DF2's also tested for a magnet, and the other methods have spin only where it found one. Free molecules and solids were relaxed in rev-vdW-DF2 too, in cells and meshes of their own, and each method has one cutoff for them and the slab. Atoms count as bonded within 1.22 times the sum of their covalent radii plus 0.1 Å, and hollows of different stacking aren't told apart. Wavenumbers are with the slab held still, so by the reduced mass the stretch of a bond to one of its atoms is too low, by up to about half where that atom is much the lighter.", "search": "The learned potential PET-MAD relaxed 112 starts, which were made by docking it at random sites. It then tried 96 changes to the lowest. Another learned potential relaxed 144 more starts. DFT relaxed 5 of the proposed structures.", "known_errors": ["Against 9 binding energies of H, O and small molecules on Ru, Rh and Ir, derived from measurements, the mean absolute error was 0.33 eV (29% of the mean size) in rev-vdW-DF2, 0.49 (43%) in r²SCAN+rVV10, 0.33 (29%) in optB88-vdW and 0.29 (25%) in RPBE. In rev-vdW-DF2, all of them were too strong. RPBE's error is mostly that of NH₃ and two alkanes, which it binds too weakly or not at all. In rev-vdW-DF2, 7 differences between them of over 0.2 eV (0.61 on average) were 25% off, and 100% had the right sign. So rev-vdW-DF2 missed our pass mark (0.2 eV and 25%, with differences under 50% off and 85% right in sign). Trends between faces are barely tested. No measured case had a halogen, a precursor or a large ligand, or was on Mo or a compound.", "A random 75 early fragments were searched again, about three times as hard and from another seed. In rev-vdW-DF2 that found a state over 0.1 eV lower (3% of a mean formation energy) in 6 of them, by at most 0.8 eV. The larger ones among them had had about 50 to 65 starts on PET-MAD, where later ones have 112."], "first_starts_that_became_something_else_on_PET-MAD": {"cyclo[CCH(CHO)N(CH3)]*": 1, "CH3N(C)CHCO* + H*": 1, "cyclo[CHCHN(CH3)CO]*": 1, "CH3NC* + CHCHO*": 1}, "formation_energy_eV": {"reaction": "4 CH4(g) + NH3(g) + H2O(g) → CH3N(C)CHCHO* + 8 H2(g)", "rev-vdW-DF2": 4.61, "r²SCAN+rVV10": 5.51, "optB88-vdW": 4.52, "RPBE": 6.76, "range": "2.24 eV, 42% of their mean size (0.99 eV without RPBE)", "signs": "agree"}, "in_rev-vdW-DF2": {"bonded": "C to 3 Co; O to 3 Co", "bonds_to_the_slab_Å": {"C1–Co(s)": [1.85, 1.89, 1.9], "O11–Co(s)": [1.95, 2.06, 2.08]}, "own_bonds_Å": {"C1–N2": 1.36, "N2–C3": 1.47, "N2–C7": 1.39, "C7–C9": 1.36, "C9–O11": 1.35}, "bader_charge_e": -0.85, "bader_charges_e": {"C1": -0.02, "N2": -1.14, "C3": 0.32, "C7": 0.36, "C9": 0.56, "O11": -1.14}, "work_function_eV": {"clean": 5.21, "with_it": 3.86}, "d_band_centre_of_the_bonded_atoms_when_clean_eV": -1.39, "moment_of_the_cell_μB": {"clean": 106.89, "with_it": 104.92}, "largest_move_of_a_slab_atom_Å": 0.1, "wavenumbers_cm-1": "54 78 89 128 202 261 270 296 358 393 450 531 611 712 763 837 939 1055 1066 1090 1161 1225 1328 1363 1406 1426 1442 1571 2935 3004 3039 3069 3117", "poses_and_their_eV_above_it_on_the_structures_mesh": [["C to 3 Co; O to 3 Co", 0.0], ["C to 3 Co; O to 3 Co", 0.04], ["C to 3 Co; N to 1 Co; C to 1 Co (×2); O to 2 Co", 0.11], ["C to 3 Co; N to 1 Co; C to 1 Co (×2); O to 2 Co", 0.3], ["C to 3 Co; N to 1 Co; C to 1 Co; C to 2 Co; H to 1 Co; O to 1 Co", 0.32]], "structure_Å": "C1 0.00 0.00 1.25; N2 -0.01 0.07 2.61; C3 0.11 -1.16 3.40; H4 -0.60 -1.13 4.24; H5 -0.12 -2.01 2.76; H6 1.14 -1.27 3.79; C7 -0.05 1.27 3.32; H8 -0.07 1.17 4.40; C9 -0.06 2.53 2.80; H10 -0.09 3.39 3.47; O11 -0.03 2.82 1.49; Co(s) -1.28 -0.74 0.05; Co(s) 1.25 -0.74 0.04; Co(s) -0.01 1.44 0.10; Co(s) -1.28 3.59 0.05; Co(s) 1.26 3.59 0.05"}, "run_times": ["a search for a fragment's poses with the learned potential PET-MAD (75 atoms): 868 s on 16 vCPUs (AMD EPYC).", "relaxations with a learned potential, and not DFT (75 atoms): 26 s on one shared H100.", "rev-vdW-DF2 relaxation of a slab, 6 runs (64 to 75 atoms): 82 to 1,821 s each on 16 vCPUs (AMD EPYC, Intel Xeon).", "rev-vdW-DF2 single point on a slab, with a search for lower electronic states, 3 runs (64 to 75 atoms): 138 to 294 s each on 16 vCPUs (AMD EPYC, Intel Xeon).", "r²SCAN+rVV10 single point on a slab, with a search for lower electronic states, 2 runs (64 to 75 atoms): 241 to 313 s each on 16 vCPUs (AMD EPYC).", "optB88-vdW single point on a slab, with a search for lower electronic states, 2 runs (64 to 75 atoms): 181 to 277 s each on 16 vCPUs (AMD EPYC, Intel Xeon).", "RPBE single point on a slab, with a search for lower electronic states, 2 runs (64 to 75 atoms): 124 to 184 s each on 16 vCPUs (AMD EPYC, Intel Xeon).", "rev-vdW-DF2 force constants of an adsorbate by finite differences in the DFT code, 2 runs (75 atoms): 1,615 to 2,073 s each on 16 vCPUs (Intel Xeon)."]}